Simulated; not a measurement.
{"step": "Mo(cyclo[CCHCHCHCH])(Cp)* → Mo(Cp)* + cyclo[CCHCHCHCH]*", "abbreviations": {"Cp": "cyclopentadienyl, C5H5"}, "face": "Mo(321)", "about": "Part of a network of reactions for the thermal atomic layer deposition of Mo on itself. The slab was cut from the crystal at rev-vdW-DF2's lattice (a = 3.149 Å), and is 8.2 Å thick, with its lowest 45% of atoms held. It has narrow (110) terraces, between close-packed steps. In rev-vdW-DF2's tests of this slab with Cl, CO and an adatom, a finer k-mesh than the energies' moved an energy of adsorption by up to 0.02 eV (0.9%), a wider cell (where the site was the same) by 0.010 eV (0.5%), and more held layers by 0.007 eV (0.4%), where the percentages are of those energies' mean size.", "method": "Plane-wave PAW DFT in our DFT code. rev-vdW-DF2 made the structures and vibrations, from starts that learned potentials proposed, and r²SCAN+rVV10, optB88-vdW and RPBE are single points on those structures. optB88-vdW is close kin to rev-vdW-DF2, so their agreement shows little, and RPBE has no dispersion, so it binds large fragments too weakly. A star marks what is adsorbed. Each fragment is alone in its cell on a clean face, where a film that grows is crowded and rough. Energies are electronic, with no zero-point energy unless they say so. The slab is Mo99, with its lowest 45 atoms held, in a cell of 1.67 nm² by 25 Å, with a dipole correction. Its k-mesh is 2×2 shifted for structures and 2×2 shifted for energies, which are extrapolated from a Gaussian smearing of 0.2 eV. Each energy had a search for lower electronic states. rev-vdW-DF2's also tested for a magnet, and the other methods have spin only where it found one. Wavenumbers are with the slab held still, so by the reduced mass the stretch of a bond to one of its atoms is too low, by up to about half where that atom is much the lighter. Reactants and products are each at their lowest found, and apart, from runs that aren't among those timed here. Atoms count as bonded within 1.22 times the sum of their covalent radii plus 0.1 Å, and hollows of different stacking aren't told apart.", "search": "The learned potential PET-MAD began 32 scans, and refined the lowest, which it also tried at 24 other places. Another learned potential climbed from 32 copies of the lowest tops. DFT tried 2 of the lowest paths, and a lower one may exist. Moves between sites and conformers are taken to be faster than the step. One calculator jumped between all these structures, which is the likely cause of any warning on its trajectory's energy.", "known_errors": ["Against 15 barriers of small molecules on Ru, Rh, Ir and NiAl, derived from measurements (three are those of functionals that match molecular beams, one of them RPBE), the mean absolute error was 0.41 eV (46% of the mean size) in rev-vdW-DF2, 0.50 (55%) in r²SCAN+rVV10, 0.35 (39%) in optB88-vdW and 0.16 (18%) in RPBE. On average rev-vdW-DF2 put the 7 from the gas 0.56 eV (77%) too low, the 5 splittings on the surface 0.29 eV (31%) too low and the 3 recombinations 0.28 eV (22%) too high. In rev-vdW-DF2, 29 differences between them of over 0.2 eV (0.87 on average) were 58% off, and 86% had the right sign. So rev-vdW-DF2 missed our pass mark (0.2 eV and 25%, with differences under 50% off and 85% right in sign). RPBE met it. Trends between faces are barely tested. No measured case had a halogen, a precursor or a large ligand, or was on Mo or a silicide.", "In all 26 whole reactions that were checked against tabulated enthalpies (of metal halides, carbonyls and RuO₄), all four methods put the way from the gaseous precursor to the film too far uphill, by a mean 1.6 to 1.9 eV a molecule (47% to 57% of the mean size). Their spread doesn't show this error, and how it's shared among the steps is unknown.", "A random 162 steps were searched again on PET-MAD alone, about three times as hard and from another seed. In rev-vdW-DF2 its top was over 0.1 eV lower (about 14% of a typical barrier) in 24, and that much higher in 11. Only 10 of the lower ones were converged saddles that lead to the products, and those were at most 0.5 eV lower.", "As a test of the program alone, VASP made r²SCAN+rVV10 single points on the same structures for 1099 steps of smaller fragments without spin. Its barriers differed from our DFT code's by a mean 0.004 eV (0.6% of their mean size), and by at most 0.03."], "outcome": "The top is a saddle that was converged on DFT's forces, with a negative curvature along its mode. DFT relaxations from its two sides gave the structures before and after it. Those could stop at 0.05 eV/Å, so either may be a shelf and no true minimum.", "top_above_the_reactants_eV": {"rev-vdW-DF2": 0.37, "r²SCAN+rVV10": 0.35, "optB88-vdW": 0.34, "RPBE": 0.26, "range": "0.11 eV, 33% of their mean size (0.03 eV without RPBE)"}, "reaction_energy_eV": {"rev-vdW-DF2": -0.18, "r²SCAN+rVV10": -0.24, "optB88-vdW": -0.06, "RPBE": 0.07, "range": "0.31 eV, 225% of their mean size (0.18 eV without RPBE)", "signs": "differ, but only by RPBE's"}, "rates": {"about": "By transition-state theory, at kT/h over the highest in free energy of the top and the two sides, with no tunnelling, diffusion or count of equivalent paths. Where two fragments meet, a constant is per site, and is to be multiplied by both coverages. The adsorbate's atoms vibrate harmonically on a rigid slab, with imaginary modes and those under 50 cm⁻¹ raised to that, which understates the entropy of what is loosely bound.", "°C": [200, 300, 400], "forward": {"rev-vdW-DF2_zero_point_change_to_the_top_eV": 0.01, "rev-vdW-DF2_prefactor_over_the_top_at_300_°C_per_s": "8.0e+12", "log10_rate_constant_per_s": {"rev-vdW-DF2": [8.9, 9.6, 10.1], "r²SCAN+rVV10": [9.0, 9.7, 10.2], "optB88-vdW": [9.2, 9.9, 10.3], "RPBE": [10.0, 10.5, 10.9], "range": [1.1, 0.9, 0.8], "range_without_RPBE": [0.3, 0.3, 0.2]}}, "backward": {"rev-vdW-DF2_zero_point_change_to_the_top_eV": 0.08, "rev-vdW-DF2_prefactor_over_the_top_at_300_°C_per_s": "2.6e+13", "log10_rate_constant_per_s": {"rev-vdW-DF2": [6.7, 7.9, 8.7], "r²SCAN+rVV10": [6.2, 7.5, 8.4], "optB88-vdW": [8.3, 9.2, 9.9], "RPBE": [10.5, 11.0, 11.4], "range": [4.3, 3.5, 3.0], "range_without_RPBE": [2.1, 1.7, 1.5]}}}, "in_rev-vdW-DF2": {"apart": {"Mo(cyclo[CCHCHCHCH])(Cp)*": "Mo to 6 Mo; C to 1 Mo (×5); C to 2 Mo (×2)", "Mo(Cp)*": "Mo to 6 Mo; C to 1 Mo (×2); C to 3 Mo (×2); H to 1 Mo (×2)", "cyclo[CCHCHCHCH]*": "C to 2 Mo; C to 1 Mo (×4)"}, "along_the_path": {"before": {"eV_against_the_top_on_the_structures_mesh": -0.37, "parting_Mo1–C12_Å": 2.28, "bonded": "Mo to 6 Mo; C to 1 Mo (×5); C to 2 Mo (×2)"}, "top": {"eV_against_the_top_on_the_structures_mesh": 0.0, "parting_Mo1–C12_Å": 2.98, "bonded": "Mo to 6 Mo; C to 1 Mo (×5); C to 2 Mo"}, "after": {"eV_against_the_top_on_the_structures_mesh": -0.19, "parting_Mo1–C12_Å": 3.63, "bonded": "Mo to 6 Mo; C to 2 Mo; C to 1 Mo (×4)"}}, "at_the_top": {"bonds_to_the_slab_Å": {"Mo1–Mo(s)": [2.62, 2.62, 2.74, 2.96, 3.02, 3.06], "C4–Mo(s)": [2.62], "C12–Mo(s)": [2.19, 2.25], "C13–Mo(s)": [2.28], "C15–Mo(s)": [2.35], "C17–Mo(s)": [2.4], "C19–Mo(s)": [2.35]}, "own_bonds_Å": {"Mo1–C2": 2.27, "Mo1–C4": 2.26, "C2–C4": 1.46, "Mo1–C6": 2.37, "C4–C6": 1.44, "Mo1–C8": 2.4, "C6–C8": 1.42, "Mo1–C10": 2.38, "C2–C10": 1.43, "C8–C10": 1.42, "C12–C13": 1.45, "C13–C15": 1.44, "C15–C17": 1.43, "C12–C19": 1.46, "C17–C19": 1.42}, "bader_charge_e": -0.93, "bader_charges_e": {"Mo1": 0.5, "C2": -0.21, "C4": -0.24, "C6": -0.12, "C8": -0.11, "C10": -0.11, "C12": -0.46, "C13": -0.14, "C15": -0.19, "C17": -0.13, "C19": -0.16}, "work_function_eV": {"clean": 4.46, "with_it": 3.96}, "d_band_centre_of_the_bonded_atoms_when_clean_eV": -0.19, "largest_move_of_a_slab_atom_Å": 0.2, "wavenumbers_cm-1": "87i 59 82 85 99 110 125 149 168 273 284 325 326 329 386 556 566 571 624 749 768 772 773 780 794 799 803 827 830 852 866 899 938 955 967 987 1003 1034 1043 1060 1076 1140 1193 1245 1276 1292 1328 1342 1365 1377 1387 2704 2838 3054 3093 3103 3127 3127 3141 3149", "structure_Å": "Mo1 0.00 0.00 0.90; C2 -1.43 -1.28 2.11; H3 -1.89 -2.26 1.86; C4 -2.06 0.00 1.83; H5 -3.09 0.12 1.41; C6 -1.34 1.00 2.58; H7 -1.58 2.06 2.63; C8 -0.27 0.35 3.26; H9 0.50 0.84 3.85; C10 -0.35 -1.05 3.01; H11 0.32 -1.81 3.41; C12 2.83 -0.34 1.77; C13 3.42 0.98 1.85; H14 2.90 1.91 1.62; C15 4.80 0.87 2.25; H16 5.47 1.70 2.47; C17 5.07 -0.52 2.48; H18 6.02 -0.93 2.82; C19 3.88 -1.25 2.23; H20 3.78 -2.33 2.36; Mo(s) -0.53 -0.79 -1.54; Mo(s) 1.88 0.58 -1.44; Mo(s) -2.48 0.82 -0.62; Mo(s) -0.14 2.23 -0.68; Mo(s) -0.41 -2.81 0.06; Mo(s) 2.00 -1.49 0.10; Mo(s) 4.43 -0.21 0.19"}}, "notes": ["Whatever has over nine atoms other than H is in a wider cell than the rest. Each energy is taken against its own cell's clean slab."], "doubts": ["Some of these results are doubtful; see the notes after them."], "notes_on_the_results": {"doubts": ["Mo(cyclo[CCHCHCHCH])(Cp)* has a ring that lies on the slab, and holds its Mo by only one carbon, so it's well on the way to splitting."]}, "run_times": ["a search for a fragment's poses with the learned potential PET-MAD (119 atoms): 1,881 s on 16 vCPUs (Intel Xeon).", "a search for a step's saddles with the learned potential PET-MAD (119 atoms): 3,284 s on 16 vCPUs (AMD EPYC).", "rev-vdW-DF2 search for a saddle and its ends in our DFT code, with the learned potential PET-MAD choosing the steps (119 atoms): 1,904 s on 16 vCPUs (Intel Xeon).", "rev-vdW-DF2 relaxation of a slab in our DFT code (99 atoms): 82 s on 16 vCPUs (AMD EPYC).", "rev-vdW-DF2 single point on a slab in our DFT code, with a search for lower electronic states, 3 runs (99 to 119 atoms): 57 to 800 s each on 16 vCPUs (AMD EPYC).", "r²SCAN+rVV10 single point on a slab in our DFT code, with a search for lower electronic states, 2 runs (99 to 119 atoms): 197 to 298 s each on 16 vCPUs (AMD EPYC).", "optB88-vdW single point on a slab in our DFT code, with a search for lower electronic states, 2 runs (99 to 119 atoms): 72 to 90 s each on 16 vCPUs (AMD EPYC).", "RPBE single point on a slab in our DFT code, with a search for lower electronic states, 2 runs (99 to 119 atoms): 51 to 189 s each on 16 vCPUs (AMD EPYC, Intel Xeon).", "searches for saddles and their ends with a learned potential, and not DFT (119 atoms): 38 s on one shared H100.", "rev-vdW-DF2 force constants of an adsorbate by finite differences in our DFT code, 4 runs (119 atoms): 1,011 to 5,563 s each on 16 vCPUs (AMD EPYC, Intel Xeon)."]}